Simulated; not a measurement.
{"material": "amorphous SiO₂/largely crystalline HfO₂ with an oxide layer of 75% P and 25% In", "family": "dipole layers between amorphous silica and largely crystalline hafnia", "design": {"dopant": "P", "codopant": "In", "share": 25}, "added_cations_1e14_per_cm2": {"In": 1.81, "P": 5.44}, "method": "Learned potentials made this structure. NEP89 quenched the two films, and PET-MAD relaxed them, and then, with every mass set to 25 u, melted the middle of the stack at 5000 K, held it at 3200 K for 4.5 ps, cooled it to 1400 K in 9 ps and then to 100 K, and relaxed it. r²SCAN at 500 eV (PAW, Γ point, dipole correction) then relaxed it for up to 12 steps, towards 0.12 eV/Å. Atoms tagged 0 stayed where the potentials put them, and those tagged 2 moved as one body. The undoped stacks' and crystalline oxides' values were calculated beforehand in the DFT code, with the same PAW files. A threshold shift is the vacuum step of a blank, which is the same stack with a layer of HfO₂, less this stack's. In trials with P alone, no chain of bonds joined the silica to the hafnia in 3 of 16 cells. The shift of such a cell is that of two separate faces with the oxide between them, and not of a bonded gate stack.", "check_against_measurements": "This method missed its check: for six elements, differences between mean shifts were 0.32 V off, where 0.25 was allowed and predicting no change gives 0.44. That supports a large change's direction, and not its size. The other quantities are unchecked. No measured shift was compared for In. No measured shift was compared for P.", "limits": "There is no silicon channel, gate metal or fixed charge, and the layer was put at the interface by hand. The potentials have no explicit long-range electrostatics. PET-MAD's energies favour large dipoles more than r²SCAN's do, so it probably exaggerates differences between layers. The slab's free faces can set its gap. The melt's height is fixed by an assumed volume for each oxide, which the added thickness mostly repeats.", "note": "This is one small glass. Its step scatters from glass to glass by 0.6 to 1.2 V, depending on the layer, so only the mean of many is a prediction. A state's shares are as the DFT code divides it among the atoms, and another division would give other shares.", "zero_of_the_shifts": "The blank only adds HfO₂ to HfO₂, which should shift nothing, yet its vacuum step lies 0.26 ± 0.05 V from that of the stack with no layer, for an unknown cause. So the zero of these shifts is unsure by about that much, and those from the blank were mostly more negative than the measured ones.", "threshold_shift_of_all_cells_V": {"mean": -0.354, "standard_error": 0.098, "cells": 124, "mean_from_the_stack_with_no_layer": -0.081}, "r2SCAN": {"vacuum_step_hafnia_less_silica_eV": -2.22, "slab_gap_eV": 3.377, "highest_filled_state_shares": {"Si": 0.0, "O": 0.96, "Hf": 0.0, "P": 0.03, "In": 0.01}, "lowest_empty_state_shares": {"Si": 0.0, "O": 0.39, "Hf": 0.61, "P": 0.0, "In": 0.0}, "threshold_shift_V": 0.692, "largest_force_left_eV_per_angstrom": 0.061, "dopants": {"In": {"effective_coordination_number": 4.06, "oxygen_bond_angstrom": 2.062, "share_of_its_oxygens_on_Si": 0.12, "share_of_its_oxygens_on_Hf": 0.12}, "P": {"effective_coordination_number": 3.72, "oxygen_bond_angstrom": 1.532, "share_of_its_oxygens_on_Si": 0.05, "share_of_its_oxygens_on_Hf": 0.43}}, "Si_O_Si_bridges": 47, "oxygens_on_one_Si": 2, "O_O_bonds": 0}, "structure_from_the_learned_potentials": {"cell_angstrom": [10.5, 10.5, 30.0], "elements": "Si O O O O O O O O O Si O Si O O Si Si Si O O O O Si O O O O O Si O O Si O O O Si Si O O O O O O O O Si O Si O O Si Si Si O Si Si Si Si O O Si O O Si O O O Si O O Si O O O Hf Hf Hf O O Hf Hf O O O O Hf O O O Hf O O Hf O O O Hf O O Hf Hf Hf O Hf O O O O Hf O Hf O O O Hf Hf O O O O Hf O Hf O Hf O O O O Hf O O O O O O O Hf O O O O Hf Hf P O O O P O P In O P O P O P O O O O O O O In O O O O", "tags": "10111111100010110000100100100100111111000100100010111111100011001100011121121111111122221112121212122121122122222111212221212212122211211121122211111111111111111111111111", "positions_angstrom": [[6.802, 4.301, 11.619], [1.604, 3.578, 8.634], [9.003, 1.683, 9.544], [10.267, 3.618, 10.571], [7.671, 5.584, 11.994], [8.19, 9.759, 9.912], [7.357, 0.238, 12.312], [5.927, 4.605, 10.258], [5.681, 9.519, 10.579], [5.848, 6.997, 8.996], [1.526, 3.075, 7.1], [8.261, 9.441, 5.369], [9.223, 2.456, 10.926], [1.726, 1.472, 7.035], [9.872, 6.914, 11.94], [0.622, 7.868, 11.68], [8.939, 3.014, 6.015], [4.393, 4.19, 7.042], [9.164, 0.213, 7.492], [5.529, 4.785, 5.984], [4.078, 1.022, 10.617], [5.599, 0.946, 6.198], [9.341, 0.075, 5.875], [0.259, 9.338, 12.331], [7.541, 5.536, 7.554], [2.897, 3.779, 6.437], [3.907, 2.41, 12.997], [0.413, 10.182, 5.613], [8.28, 0.438, 8.813], [2.001, 7.264, 12.28], [4.138, 5.215, 8.275], [7.196, 8.347, 6.001], [1.717, 5.298, 10.676], [7.536, 8.152, 11.83], [0.895, 0.184, 10.127], [0.652, 0.294, 11.738], [1.559, 9.341, 9.456], [5.837, 4.072, 12.883], [1.435, 9.415, 7.853], [3.192, 10.084, 5.965], [8.231, 4.339, 5.312], [9.931, 1.379, 12.013], [5.116, 2.912, 7.738], [6.744, 0.899, 8.528], [8.395, 6.748, 9.736], [7.1, 5.345, 5.994], [7.702, 2.66, 7.039], [7.386, 6.855, 8.497], [3.069, 9.199, 10.026], [7.171, 6.848, 5.314], [1.316, 3.826, 10.197], [4.965, 5.759, 9.58], [3.14, 1.721, 11.75], [7.812, 3.039, 11.449], [4.395, 10.115, 9.833], [8.378, 6.861, 11.362], [7.178, 9.598, 11.21], [1.708, 10.411, 6.596], [7.702, 8.119, 7.531], [9.097, 1.572, 5.224], [4.348, 3.902, 13.463], [3.327, 5.013, 12.88], [4.488, 10.1, 8.194], [6.295, 1.896, 7.336], [0.763, 8.082, 10.064], [2.055, 0.71, 12.421], [5.653, 8.899, 6.019], [4.717, 10.113, 6.585], [10.487, 3.394, 6.526], [2.287, 2.84, 10.995], [2.781, 5.97, 11.692], [4.042, 6.363, 10.747], [4.634, 5.932, 24.776], [0.994, 5.886, 21.105], [4.903, 5.749, 19.352], [6.073, 9.436, 23.249], [10.276, 2.604, 19.328], [0.574, 2.77, 15.25], [3.954, 3.782, 19.733], [7.842, 0.664, 20.686], [2.173, 7.697, 20.606], [0.405, 7.804, 19.597], [8.616, 9.151, 20.305], [6.24, 5.831, 21.12], [2.193, 5.934, 24.725], [0.823, 2.435, 23.244], [9.885, 9.434, 24.776], [4.958, 0.685, 22.958], [5.753, 7.599, 19.326], [5.42, 2.482, 19.159], [8.456, 6.825, 18.605], [10.207, 7.685, 22.961], [5.248, 9.663, 19.172], [4.959, 7.683, 22.963], [4.145, 1.02, 19.762], [10.209, 4.185, 22.96], [9.985, 9.407, 18.845], [2.193, 2.435, 24.717], [6.281, 9.538, 21.04], [8.739, 4.183, 24.353], [6.076, 2.434, 23.254], [7.722, 4.215, 20.67], [9.885, 5.934, 24.776], [7.465, 7.496, 20.513], [6.37, 2.465, 21.076], [4.958, 4.183, 22.962], [2.234, 0.682, 22.762], [9.048, 4.15, 18.983], [0.824, 5.935, 23.25], [2.193, 9.438, 24.723], [3.486, 4.182, 24.35], [7.444, 2.437, 24.732], [7.486, 4.18, 22.769], [1.534, 0.28, 18.79], [2.324, 4.308, 20.685], [10.2, 5.888, 19.327], [7.486, 0.69, 22.769], [1.362, 2.334, 20.911], [7.485, 7.684, 22.768], [4.634, 9.433, 24.773], [3.487, 0.682, 24.348], [7.34, 10.149, 15.364], [6.073, 5.933, 23.252], [8.918, 2.545, 20.908], [3.488, 7.683, 24.351], [7.443, 9.438, 24.723], [3.53, 9.176, 20.325], [2.236, 4.186, 22.764], [1.144, 9.51, 21.19], [8.738, 7.684, 24.352], [9.887, 2.433, 24.773], [10.207, 0.684, 22.958], [10.127, 4.272, 13.437], [1.066, 4.235, 19.137], [4.634, 2.432, 24.776], [6.408, 4.32, 19.112], [1.324, 8.944, 17.289], [2.463, 0.461, 20.703], [7.444, 5.935, 24.725], [6.651, 0.795, 19.07], [8.818, 5.955, 20.922], [2.236, 7.684, 22.767], [0.823, 9.434, 23.248], [8.739, 0.684, 24.352], [5.188, 4.226, 16.435], [4.374, 4.041, 15.104], [5.151, 2.855, 17.154], [10.168, 0.407, 15.195], [9.704, 3.702, 14.716], [7.572, 7.717, 15.89], [1.922, 7.197, 17.221], [8.408, 0.722, 13.964], [9.616, 0.692, 19.611], [0.347, 1.455, 16.029], [6.598, 4.657, 16.068], [7.465, 9.129, 16.481], [2.622, 7.123, 15.952], [2.199, 10.242, 17.478], [8.572, 2.65, 14.685], [9.48, 4.65, 15.905], [3.659, 10.003, 17.563], [6.276, 9.262, 17.43], [2.75, 7.14, 18.545], [3.484, 6.065, 20.758], [0.586, 6.487, 17.433], [8.085, 5.914, 16.736], [4.543, 5.28, 17.351], [1.822, 0.81, 16.37], [8.774, 9.409, 17.309], [10.252, 1.809, 17.381]]}, "structure_after_r2SCAN": {"cell_angstrom": [10.5, 10.5, 30.0], "elements": "Si O O O O O O O O O Si O Si O O Si Si Si O O O O Si O O O O O Si O O Si O O O Si Si O O O O O O O O Si O Si O O Si Si Si O Si Si Si Si O O Si O O Si O O O Si O O Si O O O Hf Hf Hf O O Hf Hf O O O O Hf O O O Hf O O Hf O O O Hf O O Hf Hf Hf O Hf O O O O Hf O Hf O O O Hf Hf O O O O Hf O Hf O Hf O O O O Hf O O O O O O O Hf O O O O Hf Hf P O O O P O P In O P O P O P O O O O O O O In O O O O", "tags": "10111111100010110000100100100100111111000100100010111111100011001100011121121111111122221112121212122121122122222111212221212212122211211121122211111111111111111111111111", "positions_angstrom": [[6.772, 4.289, 11.584], [1.604, 3.578, 8.634], [9.001, 1.675, 9.536], [10.219, 3.635, 10.525], [7.613, 5.577, 12.012], [8.166, 9.721, 9.866], [7.225, 0.243, 12.172], [5.911, 4.603, 10.227], [5.618, 9.421, 10.532], [5.848, 6.997, 8.996], [1.526, 3.075, 7.1], [8.261, 9.441, 5.369], [9.199, 2.463, 10.908], [1.726, 1.472, 7.035], [9.84, 6.86, 11.958], [0.571, 7.828, 11.66], [8.939, 3.014, 6.015], [4.393, 4.19, 7.042], [9.164, 0.213, 7.492], [5.529, 4.785, 5.984], [3.998, 0.959, 10.552], [5.599, 0.946, 6.198], [9.341, 0.075, 5.875], [0.179, 9.297, 12.294], [7.541, 5.536, 7.554], [2.897, 3.779, 6.437], [3.885, 2.325, 12.876], [0.413, 10.182, 5.613], [8.28, 0.438, 8.813], [1.964, 7.246, 12.255], [4.138, 5.215, 8.275], [7.196, 8.347, 6.001], [1.694, 5.292, 10.626], [7.53, 8.149, 11.814], [0.85, 0.136, 10.103], [0.59, 0.249, 11.704], [1.517, 9.292, 9.443], [5.785, 4.031, 12.825], [1.435, 9.415, 7.853], [3.192, 10.084, 5.965], [8.231, 4.339, 5.312], [9.878, 1.34, 11.974], [5.116, 2.912, 7.738], [6.744, 0.899, 8.528], [8.384, 6.72, 9.745], [7.1, 5.345, 5.994], [7.702, 2.66, 7.039], [7.386, 6.855, 8.497], [3.024, 9.121, 10.003], [7.171, 6.848, 5.314], [1.272, 3.818, 10.178], [4.956, 5.767, 9.567], [3.06, 1.648, 11.676], [7.78, 3.034, 11.414], [4.34, 10.045, 9.807], [8.348, 6.836, 11.368], [7.116, 9.549, 11.124], [1.708, 10.411, 6.596], [7.702, 8.119, 7.531], [9.097, 1.572, 5.224], [4.279, 3.821, 13.317], [3.269, 4.95, 12.781], [4.488, 10.1, 8.194], [6.295, 1.896, 7.336], [0.703, 8.037, 10.044], [1.995, 0.647, 12.39], [5.653, 8.899, 6.019], [4.717, 10.113, 6.585], [10.487, 3.394, 6.526], [2.188, 2.784, 10.978], [2.749, 5.968, 11.638], [4.023, 6.376, 10.726], [4.509, 5.54, 24.45], [0.862, 5.498, 20.774], [4.827, 5.37, 19.125], [5.948, 9.043, 22.924], [10.167, 2.225, 19.05], [0.553, 2.528, 15.036], [3.858, 3.397, 19.465], [7.703, 0.288, 20.36], [2.038, 7.322, 20.272], [0.268, 7.422, 19.292], [8.512, 8.782, 20.008], [6.143, 5.451, 20.822], [2.067, 5.542, 24.399], [0.697, 2.042, 22.918], [9.76, 9.042, 24.45], [4.833, 0.293, 22.632], [5.64, 7.229, 19.05], [5.303, 2.101, 18.85], [8.341, 6.481, 18.277], [10.082, 7.292, 22.636], [5.123, 9.277, 18.84], [4.834, 7.291, 22.637], [4.011, 0.641, 19.423], [10.083, 3.793, 22.634], [9.885, 9.047, 18.552], [2.067, 2.043, 24.392], [6.162, 9.174, 20.72], [8.613, 3.791, 24.027], [5.95, 2.042, 22.929], [7.634, 3.831, 20.362], [9.76, 5.542, 24.45], [7.373, 7.13, 20.188], [6.252, 2.061, 20.758], [4.833, 3.791, 22.636], [2.109, 0.29, 22.437], [8.947, 3.764, 18.706], [0.698, 5.543, 22.924], [2.067, 9.046, 24.397], [3.361, 3.79, 24.024], [7.318, 2.045, 24.406], [7.361, 3.788, 22.443], [1.413, -0.129, 18.472], [2.201, 3.927, 20.357], [10.091, 5.505, 18.972], [7.361, 0.298, 22.443], [1.239, 1.95, 20.592], [7.36, 7.292, 22.442], [4.508, 9.041, 24.448], [3.361, 0.29, 24.022], [7.231, 9.975, 15.158], [5.947, 5.541, 22.926], [8.808, 2.157, 20.632], [3.362, 7.29, 24.026], [7.318, 9.046, 24.397], [3.41, 8.802, 20.04], [2.111, 3.794, 22.438], [1.007, 9.135, 20.861], [8.612, 7.292, 24.026], [9.761, 2.041, 24.447], [10.082, 0.292, 22.632], [10.097, 4.056, 13.254], [0.965, 3.86, 18.801], [4.508, 2.039, 24.451], [6.314, 3.922, 18.837], [1.202, 8.604, 16.895], [2.353, 0.069, 20.382], [7.318, 5.543, 24.399], [6.518, 0.41, 18.738], [8.706, 5.589, 20.586], [2.11, 7.292, 22.442], [0.698, 9.042, 22.922], [8.613, 0.292, 24.027], [5.108, 3.967, 16.216], [4.228, 3.877, 14.947], [5.068, 2.567, 16.869], [10.118, 0.166, 14.892], [9.685, 3.482, 14.532], [7.534, 7.501, 15.473], [1.806, 6.864, 16.89], [8.328, 0.569, 13.788], [9.465, 0.332, 19.277], [0.306, 1.182, 15.751], [6.508, 4.397, 15.837], [7.377, 8.862, 16.171], [2.539, 6.741, 15.646], [2.09, 9.876, 17.144], [8.531, 2.465, 14.542], [9.47, 4.427, 15.723], [3.545, 9.621, 17.247], [6.182, 8.859, 17.124], [2.606, 6.851, 18.229], [3.339, 5.688, 20.44], [0.469, 6.167, 17.109], [7.999, 5.712, 16.342], [4.467, 4.993, 17.158], [1.764, 0.496, 16.075], [8.675, 9.102, 17.025], [10.204, 1.477, 17.108]]}, "run_times": ["melt and quench of 2 cells with the learned potential PET-MAD, 64 runs (170 atoms): 2,141 to 4,055 s each on 4 vCPUs (AMD EPYC, Intel Xeon).", "r²SCAN relaxation, 128 runs (170 atoms): 120 to 1,456 s each on 16 vCPUs (AMD EPYC, Intel Xeon).", "HSE06 single point, 4 runs (170 atoms): 403 to 1,291 s each on 16 vCPUs (AMD EPYC, Intel Xeon)."]}